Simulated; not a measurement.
{"formula": "Cu2CdSiTeS3", "space_group": "Cm", "property": "band gap", "method": {"name": "HSE06, without phonons or spin–orbit coupling, but for the values that name the coupling", "program": "dft", "known_error": "In our tests on 80 compounds of Cu or Ag, HSE06 missed the measured gap by 0.35 eV on average, and was usually too narrow."}, "notes": ["HSE06's band edges were sought on its k-mesh, at points where the ground state's bands lie at or near their edges, and where its own levels pointed to a narrower gap. So a place that symmetry doesn't fix is usually taken from those bands, and is only rough.", "The change that spin–orbit coupling makes to the gap is from HSE06 made self-consistent with it.", "Coordinates of k are in the reciprocal axes of the conventional cell."], "values": {"band_gap_eV": 1.71, "gap_type": "indirect", "valence_top_at": "near k = (0.69, 0, −0.14)", "conduction_bottom_at": "Γ", "least_direct_gap_eV": 1.8, "least_direct_gap_at": "Γ", "band_gap_with_spin_orbit_eV": 1.7, "least_direct_gap_with_spin_orbit_eV": 1.74}, "structure": {"cell": {"a": 7.997, "b": 7.938, "c": 6.551, "beta": 125.76}, "sites": [["Cu", "4b", 0, 0.2243, 0], ["Cd", "2a", 0.4897, 0, 0.4568], ["Si", "2a", 0.9613, 0, 0.4619], ["Te", "2a", 0.3454, 0, 0.7517], ["S", "2a", 0.8821, 0, 0.7249], ["S", "4b", 0.3495, 0.2834, 0.2149]], "relaxed_in": "r²SCAN", "starting_structure": "a calculated one from the Open Quantum Materials Database"}, "ground_state": {"method": "r²SCAN", "program": "dft", "energy_above_hull_meV_per_atom": 58, "band_gap_eV": 1.02, "band_gap_with_spin_orbit_eV": 1.02, "magnetic_order": "none"}, "run_times": {"this_property": ["HSE06 single point with band energies, 2 runs (8 atoms): 16 s (3×3×3 k-mesh, bands at 1 k-point) and 28 s (100 k-points, bands at 2 k-points) on 16 vCPUs (AMD EPYC).", "HSE06+SOC single point with band energies (8 atoms, 3×3×3 k-mesh, bands at 1 k-point): 96 s on 16 vCPUs (AMD EPYC).", "Together these used 37 vCPU-minutes."]}}